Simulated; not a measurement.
{"formula": "In8SbAs7", "space_group": "F-43m", "property": "surface energy and work function", "of": {"face": "(1 1 1)", "terminations": ["half a plane of In, with In at 0.09 Å beneath it as cut", "half a plane of In, with SbAs3 at 2.66 Å beneath it as cut"]}, "method": {"name": "r²SCAN+rVV10 on a slab", "program": "dft", "known_error": "In our r²SCAN tests, work functions were 0.2 eV too low on average and up to 0.7 (37 faces of 16 crystals), and five elements' mean surface energies within 21% of measurement; compounds' are untested."}, "notes": ["The surface stress is rough: in our test on one face of a metal, it went from 0.8 to 1.9 N/m with the mesh and the thickness.", "The cut leaves half of one plane on each side, and a face that ends in a whole plane can have very different values.", "The cut breaks 9.2 In–As (2.65 to 2.66 Å) and 1.5 In–Sb (2.75 Å) bonds per nm², for the two new faces together.", "The slab's two sides differ, so its energy and stress are their means, and any pair of numbers is in the order of the terminations.", "The slab is bare and stoichiometric. A learned potential (PET-OMat) chose its cut and starting positions, from which r²SCAN+rVV10 relaxed it, with its middle held. A reconstruction may have been missed, and no other thickness was tried.", "The values leave out spin–orbit coupling."], "caution": "Some of these results are doubtful; see the notes after them.", "values": {"mean_surface_energy_J_per_m2": 0.88, "work_function_eV": [4.8, 4.75], "mean_tensile_surface_stress_averaged_over_directions_N_per_m": 1.0, "outer_atoms_move_out_from_slab_middle_A": [{"In": -0.78}, {"In": {"least": -1.4, "greatest": -0.82}}]}, "structure": {"cell": {"a": 12.278}, "sites": [["In", "16e", 0.1295, 0.1295, 0.1295], ["In", "16e", 0.6247, 0.6247, 0.6247], ["Sb", "4a", 0, 0, 0], ["As", "4b", 0.5, 0.5, 0.5], ["As", "24g", 0.5005, 0.25, 0.25]], "relaxed_in": "r²SCAN+rVV10", "starting_structure": "an ordered model of a disordered alloy, made by putting other elements into a structure from the Materials Project or the Crystallography Open Database and relaxing it with the learned potential PET-OMat", "slab": {"atoms": 64, "thickness_A": 14.2, "surface_cell": {"a": 8.68, "b": 15.04, "gamma": 90.0}}}, "ground_state": {"method": "r²SCAN+rVV10", "program": "dft", "energy_above_hull_meV_per_atom": 12, "magnetic_order": "none"}, "notes_on_the_results": {"notes": ["Relaxing forms new As–As bonds of 2.50 Å.", "It moves In atoms by up to 2.8 Å, so the values are of a face that has rearranged, and may no longer end as it was cut.", "Another cut of this face gives 1.03 J/m², as the mean of its two sides.", "The remaining notes are on the crystal's structure and ground state.", "The ground state's bands, in r²SCAN+rVV10, touch or overlap only slightly, and that functional can close a real gap."]}, "run_times": {"this_property": ["The learned potential PET-OMat, first guess at the structure, which DFT may not use (16 atoms): 13 s on 4 vCPUs (AMD EPYC).", "The learned potential PET-OMat, screening and relaxations of candidate slabs, 3 runs (at most 112 atoms): from 67 s (1 face) to 2.3 min (7 faces) on 16 vCPUs, summing to 4.8 min.", "r²SCAN+rVV10 relaxation in a fixed cell, 4 runs (cell with vacuum): from 37 s (32 atoms, 25 k-points, 7 steps) to 15 min (64 atoms, 15 k-points, 20 steps) on 16 vCPUs (AMD EPYC), summing to 17 min.", "r²SCAN+rVV10 single point, 8 runs: from 32 s (32 atoms, 49 k-points, cell with vacuum) to 4.2 min (64 atoms, 28 k-points, cell with vacuum) on 16 vCPUs (AMD EPYC), summing to 15 min.", "r²SCAN+rVV10 single point with band energies, 2 runs (cell with vacuum): 86 s (32 atoms, 49 k-points, bands at 16 k-points) and 2.4 min (48 atoms, 35 k-points, bands at 14 k-points) on 16 vCPUs (AMD EPYC).", "Together these used 11 vCPU-hours.", "These runs were for 4 cuts of its faces together."]}}